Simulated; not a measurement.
{"formula": "CsSn3Br7", "space_group": "C2/m", "property": "band gap", "method": {"name": "HSE06, without phonons or spin–orbit coupling, but for the values that name the coupling", "program": "dft", "known_error": "In our tests on 31 oxides and halides of Zn, Cd, Ga, In, Ge, Sn or Sb, HSE06's gap was nearly always narrower than the measured one, by 0.55 eV on average."}, "notes": ["The change that spin–orbit coupling makes to the gap is from HSE06 made self-consistent with it.", "Coordinates of k are in the reciprocal axes of the conventional cell."], "values": {"band_gap_eV": 2.52, "gap_type": "indirect", "valence_top_at": "Γ", "conduction_bottom_at": "zone-boundary point k = (0.5, 0.5, 0)", "least_direct_gap_eV": 2.67, "least_direct_gap_at": "zone-boundary point k = (0.5, 0.5, 0)", "band_gap_with_spin_orbit_eV": 2.46, "least_direct_gap_with_spin_orbit_eV": 2.6}, "structure": {"cell": {"a": 9.383, "b": 10.805, "c": 7.336, "beta": 103.14}, "sites": [["Cs", "2a", 0, 0, 0], ["Sn", "2b", 0, 0.5, 0], ["Sn", "4h", 0, 0.2749, 0.5], ["Br", "2c", 0, 0, 0.5], ["Br", "4i", 0.3459, 0, 0.3086], ["Br", "8j", 0.1842, 0.3017, 0.2187]], "relaxed_in": "r²SCAN+rVV10", "starting_structure": "a calculated one from the Alexandria database"}, "ground_state": {"method": "r²SCAN+rVV10", "program": "dft", "energy_above_hull_meV_per_atom": 58, "band_gap_eV": 2.1, "band_gap_with_spin_orbit_eV": 2.04, "magnetic_order": "none"}, "run_times": {"this_property": ["HSE06 single point with band energies (11 atoms, 45 k-points, bands at 7 k-points): 32 s on 16 vCPUs (Intel Xeon).", "HSE06 single point (11 atoms, 12 k-points): 8 s on 16 vCPUs (Intel Xeon).", "HSE06+SOC single point (11 atoms, 12 k-points): 73 s on 16 vCPUs (Intel Xeon).", "Together these used 30 vCPU-minutes."]}}